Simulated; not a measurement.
{"formula": "C10H17NO6", "space_group": "P2_1", "property": "orbital make-up of the electronic states", "method": {"name": "r²SCAN+rVV10, with Löwdin's projections of the states", "program": "our DFT code", "known_error": "In our tests on 61 crystals, our DFT code and VASP agreed within 0.05 eV on a centre and 1 point on a share nine times in ten, but another choice of orbitals often changes a share by 10 to 60% of itself, and typically moves a centre by 0.1 eV, or by 0.3 for an early metal's d and 0.7 for a metal's p."}, "notes": ["Our DFT code projects the states on free atoms' orbitals, made orthogonal by Löwdin's method, and our own script averages over energy, so counts and shares are approximate.", "A shell's centre is the mean energy of the middle 80% of its filled states, over all its element's atoms, and its marks are the means around their 10% and 90% points. Its count includes its share of the bonds, so a formally empty shell has one too.", "Energies are from the valence-band top, and states are counted down to −12 eV. A shell may have gaps between its marks, so its centre is a mean and needn't be a level. Weight in a distant band can pull a mark far out, and the centre too.", "The shares of the highest filled and the lowest empty state are means over any states that are degenerate with them. Those within 0.3 eV can differ, since a flatter band nearby can outweigh that state.", "The rest of the states lies in shells that aren't named, such as most elements' outer s, or in no orbital, as between the atoms.", "The remaining notes are on the crystal's structure and ground state.", "In a crystal of molecules, the gap in r²SCAN+rVV10 was typically 35 to 45% narrower than by G₀W₀ in our tests."], "caution": "Some of these results are doubtful; see the notes after them.", "values": {"filled_shells": {"C 2p": {"electrons_per_atom": 2.6, "centre_eV": -5.01, "lower_mark_eV": -8.7, "upper_mark_eV": -1.8}, "H 1s": {"electrons_per_atom": 0.6, "centre_eV": -4.95, "lower_mark_eV": -9.4, "upper_mark_eV": -1.9}, "O 2p": {"electrons_per_atom": 4.6, "centre_eV": -3.42, "lower_mark_eV": -8.1, "upper_mark_eV": -0.5}, "N 2p": {"electrons_per_atom": 3.8, "centre_eV": -5.07, "lower_mark_eV": -10.1, "upper_mark_eV": -0.4}}, "shares_within_0.3_eV_of_the_valence_band_top_percent": {"O 2p": 60, "C 2p": 19, "N 2p": 12, "H 1s": 6, "the rest": 3}, "shares_within_0.3_eV_of_the_conduction_band_bottom_percent": {"C 2p": 51, "O 2p": 21, "N 2p": 15, "H 1s": 4, "the rest": 9}, "shares_of_the_highest_filled_state_percent": {"O 2p": 57, "C 2p": 19, "N 2p": 16, "H 1s": 6, "the rest": 2}, "shares_of_the_lowest_empty_state_percent": {"C 2p": 51, "O 2p": 21, "N 2p": 14, "H 1s": 5, "the rest": 9}}, "structure": {"cell": {"a": 6.063, "b": 6.639, "c": 13.55, "beta": 100.23}, "sites": [["C", "2a", 0.0264, 0, 0.3579], ["C", "2a", 0.0352, 0.4634, 0.7534], ["C", "2a", 0.0773, 0.09, 0.793], ["C", "2a", 0.1796, 0.5204, 0.5915], ["C", "2a", 0.196, 0.29, 0.7831], ["C", "2a", 0.2156, 0.6272, 0.9796], ["C", "2a", 0.2864, 0.7301, 0.5955], ["C", "2a", 0.3056, 0.5643, 0.887], ["C", "2a", 0.3726, 0.266, 0.7155], ["C", "2a", 0.4636, 0.1474, 0.1169], ["H", "2a", 0.0175, 0.6065, 0.146], ["H", "2a", 0.0491, 0.563, 0.9768], ["H", "2a", 0.1068, 0.2888, 0.3387], ["H", "2a", 0.118, 0.9393, 0.2152], ["H", "2a", 0.1234, 0.87, 0.3907], ["H", "2a", 0.1257, 0.4894, 0.5114], ["H", "2a", 0.1557, 0.8436, 0.5765], ["H", "2a", 0.2021, 0.972, 0.8118], ["H", "2a", 0.2191, 0.5841, 0.2934], ["H", "2a", 0.2039, 0.7911, 0.9816], ["H", "2a", 0.3262, 0.579, 0.0479], ["H", "2a", 0.3485, 0.114, 0.0474], ["H", "2a", 0.3796, 0.7641, 0.6703], ["H", "2a", 0.4007, 0.0832, 0.1806], ["H", "2a", 0.4214, 0.1993, 0.4441], ["H", "2a", 0.4642, 0.3399, 0.5851], ["H", "2a", 0.4719, 0.3106, 0.1264], ["O", "2a", 0.0669, 0.536, 0.2976], ["O", "2a", 0.1685, 0.1695, 0.3777], ["O", "2a", 0.1572, 0.6315, 0.7988], ["O", "2a", 0.3035, 0.3478, 0.8813], ["O", "2a", 0.4282, 0.7412, 0.523], ["O", "2a", 0.4672, 0.6503, 0.2568], ["N", "2a", 0.3472, 0.3679, 0.6293]], "relaxed_in": "r²SCAN+rVV10", "starting_structure": "a measured one from the Crystallography Open Database"}, "ground_state": {"method": "r²SCAN+rVV10", "program": "our DFT code", "energy_above_hull_meV_per_atom": 186, "magnetic_order": "none"}, "notes_on_the_results": {"notes": ["What a shell has below the lowest energy that is counted, as in the 2s bands of N, O and F, is left out, so its count can be short. That limit may run through a band here, so the marks and centres of N 2p may depend on it."]}, "run_times": {"this_property": ["Our DFT code, r²SCAN+rVV10 single point with density of states (68 atoms, 60 k-points, 450-point k-mesh for the density of states): 6.3 min on 16 vCPUs (Intel Xeon)."]}}